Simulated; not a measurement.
{"reaction": "ScCp2(iBu) → ScCp2 + iBu", "what": "Loss of iBu from bis(cyclopentadienyl)(isobutyl)scandium as a radical, in the gas", "ligands": {"Cp": "cyclopentadienyl", "iBu": "isobutyl"}, "about": "Each species is calculated as one uncharged molecule in vacuum, in its lowest form found, whatever its form in a real solid, liquid or vapour. Molecules are chosen to fill series, and some have never been made.", "series": ["Loss of iBu from MCp2(iBu) as a radical, in the gas", "Loss of X from ScCp2X as a radical, in the gas", "Loss of iBu from Sc(iBu)Z2 as a radical, in the gas"], "method": {"program": "The DFT code, in Gaussian basis sets, with all electrons and scalar relativity (X2C).", "structures": "Shapes, conformers and spins were searched with the learned potential OrbMol-v2. The lowest few of each spin were then relaxed in PBE0-D3(BJ), which also gave the harmonic vibrations. That used x2c-TZVPPall on C and H, and the energies' basis on other atoms.", "energies": "Single points on those structures, each with a search for lower electronic states, in x2c-TZVPPall (quadruple zeta from K on) with added diffuse functions, and with no counterpoise correction. Open shells are unrestricted, and so is a singlet where that lowers it. Each species has the spin that is lowest in ωB97M-V, which is the main method. ωB97M(2) is a double hybrid. Its second-order term can fail badly for a partly filled d shell, above all in the first row.", "CCSD(T)": "On restricted Hartree–Fock orbitals, in x2c-TZVPPall, plus MP2's change on going to x2c-QZVPPall with added diffuse functions. Hf to Hg instead have cc-pwCVTZ-PP and cc-pwCVQZ-PP, with core potentials. The valence is correlated, with any shells just under it, and the rest is frozen. It isn't extrapolated to a complete basis.", "thermal_terms": "An ideal gas at 1 bar, of rigid rotors with PBE0-D3(BJ)'s unscaled harmonic vibrations. The entropy of modes under about 100 cm⁻¹ is damped by Grimme's formula. Only one conformer counts, so entropies and free energies of floppy molecules are rough. All the methods share these terms, and the spin–orbit shift.", "charges_and_bond_orders": "Intrinsic charges and spin populations come from the DFT code's own form of intrinsic atomic orbitals, and bond orders are Wiberg–Mayer indices in similar orbitals.", "spin_orbit_coupling": "Only degenerate radicals' first-order lowering is counted, from their PBE0 orbitals, or for a free atom from the DFT code's built-in PBE atom."}, "check_against_measurements": "This reaction counts as unchecked, as the check had too few cases like it. On 30 measured transition metals' bond enthalpies (nearly all to F, Cl or methyl, and none of them to Zr or Hf), ωB97M-V is off by a mean of 18 kJ/mol (4.8%), and passes the marks that were set beforehand.", "check_of_the_search": "Of 139 random reactions that were searched again, with 2.5 times the effort and other random starts, 0 of 263 species and 2 of 32 saddles came out over 4 kJ/mol lower. The largest fall in a barrier was 41 kJ/mol (13%). The reaction enthalpies moved by a mean of 0.1 kJ/mol (0.04%). That leaves out 1 whose repeat hadn't ended.", "products_less_reactants": {"enthalpy_at_298_K_kJ_per_mol": {"ωB97M-V": 250.9, "PBE0-D3(BJ)": 239.3, "r²SCAN-D4": 237.6, "ωB97M(2)": 265.5, "CCSD(T)": 268.3}, "agreement": "The 5 values agree on its sign. They span 31 kJ/mol, or 12% of ωB97M-V's.", "its_parts_kJ_per_mol": {"ωB97M-V electronic energy": 264.1, "spin–orbit shift": -0.6, "PBE0-D3(BJ) zero-point energy": -18.0, "heating to 298 K": 5.4}, "PBE0-D3(BJ)_entropy_at_298_K_J_per_mol_K": 230, "ωB97M-V_Gibbs_energy_at_1_bar_kJ_per_mol": {"298 K": 182, "500 K": 137, "700 K": 92}, "D3(BJ)_dispersion's_part_of_PBE0's_value_kJ_per_mol": 32.2}, "the_broken_bond_in_PBE0-D3(BJ)": {"ligand": "iBu", "distances_Å": {"Sc–C": 2.222}, "bond_order": 0.69, "relaxed_force_constant_N_per_m": 145, "ligand's_intrinsic_charge_e": -0.38, "ligand's_Bader_charge_e": -0.57, "electronic_energy_to_part_the_unrelaxed_fragments_kJ_per_mol": 311, "their_relaxation_afterwards_kJ_per_mol": {"the rest": -20, "the ligand": -37}}, "ceilings_on_the_rate": {"method": "A rough ceiling, as no path was searched: the equilibrium constant, times the rate at which the two products would rejoin if every collision of hard spheres 5 Å across did so, and at most kT/h. A barrier to rejoining, a change of spin or the need to line up makes the real rate lower, perhaps by powers of ten. It's the forward rate alone, in the high-pressure limit, so a small molecule at a reactor's pressure can be far slower, and a surface far faster. The rates aren't checked against measurements, and an error of 10 kJ/mol changes one 8-fold at 300 °C. The methods share their entropies, whose error can be tenfold too, and isn't in the spread.", "200 °C": {"log10_of_the_rate_per_s": {"ωB97M-V": -6.0, "PBE0-D3(BJ)": -4.7, "r²SCAN-D4": -4.5, "ωB97M(2)": -7.6, "CCSD(T)": -7.9}, "spread_across_methods_in_powers_of_ten": 3.4, "in_ωB97M-V": {"set_by": "the products' parting", "ΔH_kJ_per_mol": 251, "log10_of_the_prefactor_of_exp(−ΔH/RT)_per_s": 21.7}}, "300 °C": {"log10_of_the_rate_per_s": {"ωB97M-V": -1.2, "PBE0-D3(BJ)": -0.2, "r²SCAN-D4": 0.0, "ωB97M(2)": -2.6, "CCSD(T)": -2.8}, "spread_across_methods_in_powers_of_ten": 2.8, "in_ωB97M-V": {"set_by": "the products' parting", "ΔH_kJ_per_mol": 250, "log10_of_the_prefactor_of_exp(−ΔH/RT)_per_s": 21.6}}, "400 °C": {"log10_of_the_rate_per_s": {"ωB97M-V": 2.1, "PBE0-D3(BJ)": 3.0, "r²SCAN-D4": 3.1, "ωB97M(2)": 1.0, "CCSD(T)": 0.7}, "spread_across_methods_in_powers_of_ten": 2.4, "in_ωB97M-V": {"set_by": "the products' parting", "ΔH_kJ_per_mol": 249, "log10_of_the_prefactor_of_exp(−ΔH/RT)_per_s": 21.4}}}, "species": [{"species": "ScCp2(iBu)", "name": "bis(cyclopentadienyl)(isobutyl)scandium", "formula": "C14H19Sc", "spin": "singlet", "starts_relaxed": {"by the learned potential": 40, "by DFT, until clearly higher": 1}, "in_PBE0-D3(BJ)": {"bonds_to_the_centre": [{"ligand": "Cp", "count": 2, "binds": "by 5 of its 5 possible donor atoms", "distances_Å": {"Sc–C": [2.472, 2.474, 2.478, 2.479, 2.488]}, "sum_of_those_bonds'_orders": 1.02, "ligand's_intrinsic_charge_e": -0.43}, {"ligand": "iBu", "count": 1, "distances_Å": {"Sc–C": 2.222}, "bond_order": 0.69, "relaxed_force_constant_N_per_m": 145, "ligand's_intrinsic_charge_e": -0.38}], "angles_degrees": {"C–Sc–Cp": [112], "Cp–Sc–Cp": [135]}, "centre's_charge_e": {"intrinsic": 1.25, "Bader": 1.79}, "dipole_moment_D": 0.63, "highest_filled_level_eV": -5.85, "orbital_gap_eV": 4.74, "zero_point_energy_kJ_per_mol": 759.2, "entropy_at_298_K_J_per_mol_K": 505, "strongest_harmonic_infrared_bands_[cm⁻¹,km/mol]": [[802, 346], [1044, 63], [2505, 196], [3042, 81], [3143, 67]], "atoms_Å": "Sc 0.000 0.000 0.000; C 1.674 1.769 0.425; C 0.857 2.240 -0.622; C -0.439 2.438 -0.104; C -0.420 2.101 1.264; C 0.882 1.677 1.590; H 2.725 1.530 0.353; H 1.163 2.421 -1.640; H -1.296 2.790 -0.660; H -1.258 2.154 1.941; H 1.220 1.354 2.564; C -0.522 -1.390 1.976; C -0.128 -2.277 0.950; C -1.098 -2.222 -0.071; C -2.089 -1.300 0.323; C -1.739 -0.796 1.590; H 0.007 -1.211 2.900; H 0.756 -2.897 0.954; H -1.090 -2.783 -0.991; H -2.965 -1.031 -0.250; H -2.303 -0.076 2.163; C 2.012 -2.491 -1.849; C 1.810 -0.999 -1.617; C 3.011 -0.220 -2.137; C 0.481 -0.475 -2.117; H 2.102 -2.678 -2.921; H 2.919 -2.857 -1.361; H 1.168 -3.073 -1.480; H 1.889 -0.890 -0.479; H 3.939 -0.533 -1.650; H 3.114 -0.395 -3.210; H 2.891 0.853 -1.986; H -0.112 -1.251 -2.599; H 0.601 0.362 -2.803"}}, {"species": "ScCp2", "name": "bis(cyclopentadienyl)scandium", "formula": "C10H10Sc", "spin": "doublet", "⟨S²⟩_in_ωB97M-V": 0.751, "starts_relaxed": {"by the learned potential": 32, "by DFT, until clearly higher": 2}, "in_PBE0-D3(BJ)": {"bonds_to_the_centre": [{"ligand": "Cp", "count": 2, "binds": "by 5 of its 5 possible donor atoms", "distances_Å": {"Sc–C": [2.399, 2.401, 2.453, 2.457, 2.49]}, "sum_of_those_bonds'_orders": 1.05, "ligand's_intrinsic_charge_e": -0.58}], "angles_degrees": {"Cp–Sc–Cp": [179]}, "centre's_charge_e": {"intrinsic": 1.16, "Bader": 1.52}, "centre's_intrinsic_spin_population": 0.86, "dipole_moment_D": 0.36, "highest_filled_level_eV": -3.63, "orbital_gap_eV": 2.68, "zero_point_energy_kJ_per_mol": 435.0, "entropy_at_298_K_J_per_mol_K": 422, "strongest_harmonic_infrared_bands_[cm⁻¹,km/mol]": [[394, 21], [748, 80], [790, 176], [1004, 65], [1029, 53]], "atoms_Å": "Sc 0.000 0.000 0.000; C -1.691 0.811 1.496; C -2.271 -0.244 0.739; C -1.635 -1.451 1.122; C -0.672 -1.145 2.106; C -0.701 0.245 2.338; H -1.988 1.849 1.474; H -3.087 -0.151 0.038; H -1.858 -2.436 0.740; H -0.018 -1.855 2.593; H -0.088 0.781 3.047; C 0.988 1.532 -1.558; C 2.082 0.999 -0.831; C 2.183 -0.373 -1.136; C 1.160 -0.701 -2.049; C 0.415 0.475 -2.316; H 0.682 2.568 -1.576; H 2.735 1.550 -0.170; H 2.915 -1.058 -0.733; H 0.986 -1.676 -2.480; H -0.405 0.562 -3.012"}}, {"species": "iBu", "name": "isobutyl radical", "formula": "C4H9", "smiles": "[CH2]C(C)C", "spin": "doublet", "⟨S²⟩_in_ωB97M-V": 0.753}], "run_times": ["search over shapes, conformers and spins, with the learned potential OrbMol-v2, 3 runs (13 to 34 atoms): 25 to 438 s each on 4 vCPUs (AMD EPYC).", "PBE0-D3(BJ) relaxations and vibrations, in the DFT code (34 atoms): 303 s on 16 vCPUs (AMD EPYC).", "single points in four functionals, with PBE0's charges and bond orders, in the DFT code (34 atoms): 343 s on 16 vCPUs (AMD EPYC).", "PBE0-D3(BJ) relaxations and vibrations, in the DFT code (21 atoms): 555 s on 8 vCPUs (AMD EPYC).", "single points in four functionals, with PBE0's charges and bond orders, in the DFT code (21 atoms): 391 s on 8 vCPUs (AMD EPYC).", "PBE0-D3(BJ) relaxations and vibrations, in the DFT code (13 atoms): 43 s on 4 vCPUs (AMD EPYC).", "single points in four functionals, with PBE0's charges and bond orders, in the DFT code (13 atoms): 35 s on 4 vCPUs (AMD EPYC).", "CCSD(T) in a triple-zeta basis, and MP2 in a quadruple-zeta one, in the DFT code, 2 runs (21 to 34 atoms): 121 to 139 s each on one H200.", "CCSD(T) in a triple-zeta basis, and MP2 in a quadruple-zeta one, in the DFT code (13 atoms): 80 s on 8 vCPUs (AMD EPYC).", "PBE0-D3(BJ) single points of the two unrelaxed fragments, in the DFT code (21 atoms): 41 s on 8 vCPUs (AMD EPYC)."]}